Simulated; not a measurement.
{"formula": "YbBr3", "space_group": "R-3", "property": "orbital make-up of the electronic states", "method": {"name": "r²SCAN+rVV10, with Löwdin's projections of the states", "program": "our DFT code", "known_error": "In our tests on 61 crystals, our DFT code and VASP agreed within 0.05 eV on a centre and 1 point on a share nine times in ten, but another choice of orbitals often changes a share by 10 to 60% of itself, and typically moves a centre by 0.1 eV, or by 0.3 for an early metal's d and 0.7 for a metal's p."}, "notes": ["Our DFT code projects the states on free atoms' orbitals, made orthogonal by Löwdin's method, and our own script averages over energy, so counts and shares are approximate.", "A shell's centre is the mean energy of the middle 80% of its filled states, over all its element's atoms, and its marks are the means around their 10% and 90% points. Its count includes its share of the bonds, so a formally empty shell has one too.", "Energies are from the valence-band top, and states are counted down to −12 eV, or −17 for Yb 5d and Br 4p. A shell may have gaps between its marks, so its centre is a mean and needn't be a level. Weight in a distant band can pull a mark far out, and the centre too.", "The shares of the highest filled and the lowest empty state are means over any states that are degenerate with them. Those within 0.3 eV can differ, since a flatter band nearby can outweigh that state.", "The rest of the states lies in shells that aren't named, such as most elements' outer s, or in no orbital, as between the atoms. Most metals' empty p shells aren't projected on, so their neighbours' counts and shares take in part of that weight.", "The d shell of Yb is wide enough to take in part of the neighbours' states, so its weight in the filled states can be too high.", "These states are calculated without spin–orbit coupling, which would split Br 4p and Yb 4f, and could mix or swap the make-up of the band edges.", "The remaining notes are on the crystal's structure and ground state.", "r²SCAN binds trivalent Yb too weakly, by about 0.6 eV for each Yb atom beyond its usual error, and divalent YbCl₂ by 0.4, in our tests against measurement. It also puts Yb's filled 4f levels too high, which narrows the gap of a compound of divalent Yb or closes it.", "The ground state's two gaps alone don't show whether spin–orbit coupling has inverted the bands.", "Beside the open 4f shell of trivalent Ce, Eu or Yb, the gap in r²SCAN+rVV10 usually opens at the 4f levels, and was 4 to 8 times too narrow in our tests on five oxides.", "r²SCAN+rVV10 can choose the wrong magnetic order, or give one to a crystal that really has none."], "caution": "The crystal's structure or ground state is in some doubt; see the notes after the results.", "values": {"filled_shells": {"Yb 5d": {"electrons_per_atom": 1.9, "centre_eV": null, "lower_mark_eV": null, "upper_mark_eV": -0.9}, "Yb 4f": {"electrons_per_atom": 13.2, "centre_eV": -1.58, "lower_mark_eV": -2.3, "upper_mark_eV": -0.7}, "Br 4p": {"electrons_per_atom": 5.3, "centre_eV": -1.37, "lower_mark_eV": -2.6, "upper_mark_eV": -0.3}}, "shares_within_0.3_eV_of_the_valence_band_top_percent": {"Br 4p": 83, "Yb 4f": 15, "Yb 5d": 1, "the rest": 1}, "shares_within_0.3_eV_of_the_conduction_band_bottom_percent": {"Yb 4f": 77, "Br 4p": 23}, "shares_of_the_highest_filled_state_percent": {"Br 4p": 85, "Yb 4f": 14, "the rest": 1}, "shares_of_the_lowest_empty_state_percent": {"Yb 4f": 92, "Br 4p": 7}}, "structure": {"cell": {"a": 6.995, "c": 18.48}, "sites": [["Yb", "6c", 0, 0, 0.1666], ["Br", "18f", -0.0004, 0.344, 0.583]], "relaxed_in": "r²SCAN+rVV10", "starting_structure": "a calculated one from the Alexandria database"}, "ground_state": {"method": "r²SCAN+rVV10", "program": "our DFT code", "energy_above_hull_meV_per_atom": 0, "magnetic_order": "antiferromagnetic", "kind_of_order_is_decided_in_this_method": false}, "notes_on_the_results": {"notes": ["Part of Yb 5d lies far down, among the s bands, which pull its lower mark down to −13.6 eV, and can pull its centre too, which comes out at −4.35 eV, so neither is given as a value.", "The remaining notes are on the crystal's structure and ground state.", "The magnetic order is undecided, since the states that were compared may fill their orbitals differently."]}, "run_times": {"this_property": ["Our DFT code, r²SCAN+rVV10 single point with density of states (8 atoms, 5×5×5 k-mesh, 10×10×10 k-mesh for the density of states, spin-polarised): 98 s on 16 vCPUs (Intel Xeon)."]}}